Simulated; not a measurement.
{"formula": "BaTiSi3O9", "space_group": "P-6c2", "property": "the elastic constants, and the bulk, shear and Young's moduli, in HSE06", "method": {"name": "small strains in HSE06, starting from the crystal as relaxed in HSE06", "program": "dft", "run_in": "HSE06", "as_run": ["The DFT code strained the relaxed crystal in HSE06. Its stresses are corrected for a coarse k-mesh by runs of r²SCAN."], "in_general": "The crystal is relaxed in HSE06, with D3 dispersion if its ground state is in HSE06+D3 or has layers, chains or molecules, and strained slightly along each independent direction, in its magnetic order. Each cell's atoms are relaxed on a coarse k-mesh, and r²SCAN's change of stress on a fine one corrects for that, except in magnetic, correlated or nearly gapless insulators. The moduli are Hill's means at 0 K. The DFT code relaxes the crystal and each strained cell's atoms, and gives the stresses. Our own scripts combine them and fit the constants."}, "notes": ["The DFT code strained the relaxed crystal in HSE06. Its stresses are corrected for a coarse k-mesh by runs of r²SCAN."], "structure": {"cell": {"a": 6.651, "c": 9.786}, "sites": [["Ba", "2a", 0, 0, 0], ["Ti", "2c", "1/3", "2/3", 0], ["Si", "6k", 0.4487, 0.0442, 0.25], ["O", "6k", 0.4126, 0.2716, 0.25], ["O", "12l", 0.0971, 0.4221, 0.113]], "relaxed_in": "HSE06", "starting_structure": "a measured one from the Crystallography Open Database"}, "values": {"bulk_modulus_in_HSE06_in_GPa": 119, "shear_modulus_in_HSE06_in_GPa": 62, "Young's_modulus_in_HSE06_in_GPa": 159}, "notes_on_the_results": {"notes": ["Elastic constants in GPa (atoms relaxed under strains of about 1%, x along a and y in the plane of a and b): C₁₁ = 195, C₁₂ = 66.9, C₁₃ = 82.2, C₃₃ = 227, C₄₄ = 60.0.", "A polycrystal, by Hill's mean: bulk modulus 119 GPa, shear modulus 62.4 GPa, Young's modulus 159 GPa, Poisson's ratio 0.28.", "Held at HSE06's lattice and not its own, and with its atoms relaxed, r²SCAN gives a bulk modulus of 121 GPa and a shear modulus of 61.6 GPa."]}, "run_times": {"this_calculation": ["r²SCAN relaxation in a fixed cell for the elastic constants, 5 runs (28 atoms, 75 k-points): from 14 s (5 steps) to 43 s (6 steps) on 16 vCPUs, summing to 2.5 min.", "HSE06 relaxation in a fixed cell for the elastic constants, 4 runs (28 atoms, 18 k-points): from 18 s (2 steps) to 39 s (4 steps) on 16 vCPUs, summing to 1.7 min.", "r²SCAN single point for the elastic constants, 6 runs (28 atoms): from 9 s (18 k-points) to 14 s (75 k-points) on 4 vCPUs (AMD EPYC), summing to 67 s.", "r²SCAN single point for the elastic constants, 2 runs (28 atoms, 75 k-points): 10 to 11 s each on 16 vCPUs (AMD EPYC).", "Together these used 78 vCPU-minutes."]}}